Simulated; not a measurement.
{"formula": "Os2Si3", "space_group": "Pbcn", "property": "point defect", "of": {"defect": "Al on Si's site", "site": ["Si", "8d", 0.1804, 0.0636, 0.5895]}, "method": {"name": "r²SCAN supercell at one k-point, searched from several starting structures in PBEsol, corrected for its size, and set against HSE06's band edges", "program": "VASP 6.6.1, with our DFT code for the band edges and the permittivity, and pydefect 0.10.1 for the correction", "known_error": "Twenty-four acceptors' levels were 0.26 eV from measured ones on average, and mostly too deep; formation energies were 0.5 eV off for Schottky and Frenkel pairs, nearly all in halides, and a like calculation of neutral oxygen vacancies was 0.8 eV off."}, "notes": ["This method can miss carriers that trap themselves on low-spin Co in its oxides, so it may miss one on Os here, and a shallow level may in truth be deep.", "Only the nearest neighbours are listed, so longer bonds may be left out.", "The remaining notes are on the crystal's structure and ground state.", "In an intermetallic compound, boride, carbide or silicide of a transition metal, the gap in r²SCAN can be too wide as well as too narrow."], "caution": "The crystal's structure or ground state is in some doubt; see the notes after the results.", "values": {"host_band_gap_eV": 1.42, "stable_charges": [0, -1], "transition_levels": [{"charges": "0/-1", "above_valence_band_eV": 0.0, "below_conduction_band_eV": 1.42, "kind": "shallow acceptor"}], "formation_energy_with_fermi_level_at_valence_band_top_eV": {"0": 1.04, "-1": 1.05}, "formation_energy_with_fermi_level_in_mid_gap_eV": 0.33, "growth_for_these_energies": {"favours_the_defect": "most", "chemical_potentials_from_elements_at_0_K_eV": {"Al": -1.01, "Si": -0.72}, "in_equilibrium_with": ["solid Os₃Al₂Si₃ (structure by analogy)", "solid Os₂AlSi from OQMD"]}}, "structure": {"cell": {"a": 11.188, "b": 8.963, "c": 5.591}, "sites": [["Os", "4c", 0, 0.0374, 0.25], ["Os", "4c", 0, 0.577, 0.25], ["Os", "8d", 0.2449, 0.1871, 0.2377], ["Si", "8d", 0.0742, 0.2048, 0.9427], ["Si", "8d", 0.1324, 0.3965, 0.397], ["Si", "8d", 0.1804, 0.0636, 0.5895]], "relaxed_in": "r²SCAN", "starting_structure": "a calculated one from the Materials Project"}, "ground_state": {"method": "r²SCAN", "program": "our DFT code", "energy_above_hull_meV_per_atom": 0, "magnetic_order": "none"}, "notes_on_the_results": {"notes": ["Charges from +1 to −1 were calculated, in a supercell of 80 atoms whose images lie 10.6 Å apart. There, at one mean-value k-point, away from Γ, VASP relaxed ten defect structures with PBEsol, and then, with r²SCAN, the best at each charge that the defect held. A relaxation stops, often at its first step in the second functional, once it is predicted to gain under 4 meV more in the first or 8 meV in the second, and that gain is counted. One that runs out of steps may have up to 50 meV left. The size correction (after Kumagai and Oba) uses a static permittivity of 43 to 65 by axis. Of three sites it is on the one that is lowest at a charge of −1, by 0.04 and 0.09 eV in PBEsol. Its other charges were started only there, and on another site its levels may differ.", "Aligned by the mean electrostatic potential, HSE06's valence-band top lies 0.29 eV below r²SCAN's, and its conduction-band bottom 0.16 eV above r²SCAN's, whose gap is 0.97 eV with the supercell's settings. These values leave out spin–orbit coupling, which narrows the ground state's gap by 0.09 eV. Unless it is said below, a deep level stays put while those edges move, so its depth changes by that edge's shift.", "The level (0/−1) is shallow: no deeper state of its hole was found by a search that began in PBEsol, and a hydrogen-like model with a calculated band mass of 0.33 free-electron masses binds it by under 0.01 eV.", "At a charge of −1, it has 5 Os at 2.42 to 2.77 Å and 4 Si at 2.61 to 2.79 Å, where Si had 5 Os at 2.37 to 2.78 Å and 4 Si at 2.63 to 2.81 Å.", "With the Fermi level less than 0.38 eV below the conduction-band bottom its energy is below zero, so it would form until it had pushed the Fermi level back.", "The remaining notes are on the crystal's structure and ground state.", "Learned potentials relaxed some other structures of this formula and put them higher, and DFT didn't calculate them, so one may still be lower."]}, "run_times": {"this_property": ["Our DFT code, r²SCAN single point (40 atoms, 16 k-points): 29 s on 4 vCPUs (Intel Xeon).", "Our DFT code, HSE06 single point with band energies (40 atoms, 45 k-points, bands at 2 k-points): 3.7 min on 32 vCPUs (AMD EPYC).", "Our DFT code, r²SCAN single point with band energies (40 atoms, 32 k-points, bands at 4 k-points): 13 s on 16 vCPUs (Intel Xeon).", "Our DFT code, r²SCAN DFPT Γ-point phonons, permittivity and Born charges with their ground state (40 atoms, 54 k-points, 200-point k-mesh for the density and further k-points of its own for the field's response): 5.1 min on 16 vCPUs (AMD EPYC).", "pydefect, finite-size charge corrections, 9 runs: 2 to 3 s each on 4 vCPUs, summing to 19 s.", "Its runs, timed or not, include those on the perfect crystal, and any on an element, but not those behind its hull of competing phases."]}}